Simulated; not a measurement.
{"formula": "DyCu3Fe4O12", "space_group": "Im-3", "property": "orbital make-up of the electronic states", "method": {"name": "r²SCAN+U (U = 3 eV on Cu and 2.5 eV on Fe), with Löwdin's projections of the states", "program": "our DFT code", "known_error": "In our tests on eleven compounds of Cr to Ni, VASP's U, which acts on other orbitals than our DFT code's, gave the d states 1 to 9 points more of the valence edge, in one made the lowest empty state another band's, and moved the d states' centre up by up to 0.4 eV and the anion's p down by up to 0.6 in the five where those were compared, while another choice of orbitals often changes a share by 10 to 60% of itself."}, "notes": ["Our DFT code projects the states on free atoms' orbitals, made orthogonal by Löwdin's method, and our own script averages over energy, so counts and shares are approximate.", "A shell's centre is the mean energy of the middle 80% of its filled states, over all its element's atoms, and its marks are the means around their 10% and 90% points. Its count includes its share of the bonds, so a formally empty shell has one too.", "What a shell has below the lowest energy that is counted, as in the 2s bands of N, O and F, is left out, so its count can be short.", "Energies are from the valence-band top, and states are counted down to −12 eV. A shell may have gaps between its marks, so its centre is a mean and needn't be a level. Weight in a distant band can pull a mark far out, and the centre too.", "The U lowers the filled states of the shell that it acts on and raises the empty ones, so these figures depend on its size.", "The shares of the highest filled and the lowest empty state are means over any states that are degenerate with them. Those within 0.3 eV can differ, since a flatter band nearby can outweigh that state.", "The rest of the states lies in shells that aren't named, such as most elements' outer s, or in no orbital, as between the atoms. Most metals' empty p shells aren't projected on, so their neighbours' counts and shares take in part of that weight.", "The d shell of Dy is wide enough to take in part of the neighbours' states, so its weight in the filled states can be too high.", "The remaining notes are on the crystal's structure and ground state.", "The measured crystal that matches it was made under high pressure, and may be only metastable at normal pressure.", "Dy is calculated as trivalent, with its 4f electrons held in the core, so their moment and levels are left out. Its PAW file is pslibrary's, regenerated with an added f projector that was set by agreement with VASP.", "In our tests on oxides, the gap in r²SCAN with a U missed measured ones by 0.5 eV on average, and was about as often too wide as too narrow.", "r²SCAN+U can choose the wrong magnetic order, or give one to a crystal that really has none."], "caution": "The crystal's structure or ground state is in some doubt; see the notes after the results.", "structure": {"cell": {"a": 7.364}, "sites": [["Dy", "2a", 0, 0, 0], ["Cu", "6b", 0, 0.5, 0.5], ["Fe", "8c", 0.25, 0.25, 0.25], ["O", "24g", 0, 0.1651, 0.3073]], "relaxed_in": "r²SCAN+U (U = 3 eV on Cu and 2.5 eV on Fe)", "starting_structure": "a measured one from the Crystallography Open Database"}, "values": {"filled_shells": {"Dy 5d": {"electrons_per_atom": 1.1, "centre_eV": -3.22, "lower_mark_eV": -6.3, "upper_mark_eV": -1.0}, "Cu 3d": {"electrons_per_atom": 9.1, "centre_eV": -3.95, "lower_mark_eV": -5.7, "upper_mark_eV": -2.0}, "Fe 3d": {"electrons_per_atom": 5.6, "centre_eV": -5.51, "lower_mark_eV": -6.9, "upper_mark_eV": -1.5}, "O 2p": {"electrons_per_atom": 5.0, "centre_eV": -3.04, "lower_mark_eV": -6.1, "upper_mark_eV": -0.7}}, "shares_within_0.3_eV_of_the_valence_band_top_percent": {"O 2p": 73, "Fe 3d": 20, "Cu 3d": 4, "the rest": 3}, "shares_within_0.3_eV_of_the_conduction_band_bottom_percent": {"O 2p": 52, "Cu 3d": 33, "Fe 3d": 9, "Dy 5d": 1, "the rest": 4}, "shares_of_the_highest_filled_state_percent": {"O 2p": 72, "Fe 3d": 20, "Cu 3d": 5, "the rest": 3}, "shares_of_the_lowest_empty_state_percent": {"O 2p": 50, "Cu 3d": 35, "Fe 3d": 11, "the rest": 4}}, "ground_state": {"method": "r²SCAN+U", "program": "our DFT code", "energy_above_hull_meV_per_atom": 46, "magnetic_order_without_4f_moments": "antiferromagnetic"}, "notes_on_the_results": {"notes": ["The remaining notes are on the crystal's structure and ground state.", "The electrons with a U may settle in several states, and this is the lowest that a search found in this cell."]}, "run_times": {"this_property": ["Our DFT code, r²SCAN+U single point with density of states (40 atoms, 4×4×4 k-mesh, 8×8×8 k-mesh for the density of states, spin-polarised): 58 s on 16 vCPUs (AMD EPYC)."]}}